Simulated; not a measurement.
{"formula": "C14H12Br2HgN2O4", "space_group": "C2/c", "property": "orbital make-up of the electronic states", "method": {"name": "r²SCAN+rVV10, with Löwdin's projections of the states", "program": "our DFT code", "known_error": "In our tests on 61 crystals, our DFT code and VASP agreed within 0.05 eV on a centre and 1 point on a share nine times in ten, but another choice of orbitals often changes a share by 10 to 60% of itself, and typically moves a centre by 0.1 eV, or by 0.3 for an early metal's d and 0.7 for a metal's p."}, "notes": ["Our DFT code projects the states on free atoms' orbitals, made orthogonal by Löwdin's method, and our own script averages over energy, so counts and shares are approximate.", "A shell's centre is the mean energy of the middle 80% of its filled states, over all its element's atoms, and its marks are the means around their 10% and 90% points. Its count includes its share of the bonds, so a formally empty shell has one too.", "What a shell has below the lowest energy that is counted, as in the 2s bands of N, O and F, is left out, so its count can be short.", "Energies are from the valence-band top, and states are counted down to −12 eV, or −17 for Hg 5d. A shell may have gaps between its marks, so its centre is a mean and needn't be a level. Weight in a distant band can pull a mark far out, and the centre too.", "The shares of the highest filled and the lowest empty state are means over any states that are degenerate with them. Those within 0.3 eV can differ, since a flatter band nearby can outweigh that state.", "The rest of the states lies in shells that aren't named, such as most elements' outer s, or in no orbital, as between the atoms. Most metals' empty p shells aren't projected on, so their neighbours' counts and shares take in part of that weight.", "These states are calculated without spin–orbit coupling, which would split Br 4p and Hg 5d.", "The remaining notes are on the crystal's structure and ground state.", "The gap in r²SCAN+rVV10 is typically 20 to 30% too narrow, by our tests."], "structure": {"cell": {"a": 22.808, "b": 4.679, "c": 15.395, "beta": 104.53}, "sites": [["N", "8f", 0.072, 0.2194, 0.2065], ["H", "8f", 0.0234, 0.2018, 0.0744], ["H", "8f", 0.0883, 0.1772, 0.5324], ["H", "8f", 0.1255, 0.2166, 0.3361], ["H", "8f", 0.1757, 0.3683, 0.6531], ["H", "8f", 0.1994, 0.2435, 0.0494], ["H", "8f", 0.2169, 0.462, 0.486], ["Hg", "4e", 0, 0.5368, 0.25], ["C", "8f", 0.0619, 0.114, 0.1233], ["C", "8f", 0.0983, 0.0962, 0.6004], ["C", "8f", 0.1191, 0.1241, 0.2698], ["C", "8f", 0.1463, 0.2015, 0.6665], ["C", "8f", 0.1573, 0.0878, 0.7527], ["C", "8f", 0.2071, 0.2055, 0.8243], ["C", "8f", 0.2351, 0.352, 0.0264], ["O", "8f", 0.2195, 0.0402, 0.8984], ["O", "8f", 0.2331, 0.4268, 0.8178], ["Br", "8f", 0.0645, 0.3445, 0.9045]], "relaxed_in": "r²SCAN+rVV10", "starting_structure": "a measured one from the Crystallography Open Database"}, "values": {"filled_shells": {"N 2p": {"electrons_per_atom": 3.6, "centre_eV": -3.87, "lower_mark_eV": -9.2, "upper_mark_eV": -0.5}, "H 1s": {"electrons_per_atom": 0.7, "centre_eV": -5.36, "lower_mark_eV": -9.5, "upper_mark_eV": -2.5}, "Hg 5d": {"electrons_per_atom": 9.9, "centre_eV": -5.12, "lower_mark_eV": -5.7, "upper_mark_eV": -3.2}, "C 2p": {"electrons_per_atom": 2.6, "centre_eV": -4.9, "lower_mark_eV": -9.3, "upper_mark_eV": -1.1}, "O 2p": {"electrons_per_atom": 4.4, "centre_eV": -3.46, "lower_mark_eV": -7.4, "upper_mark_eV": -0.8}, "Br 4p": {"electrons_per_atom": 5.6, "centre_eV": -0.81, "lower_mark_eV": -2.9, "upper_mark_eV": -0.1}}, "shares_within_0.3_eV_of_the_valence_band_top_percent": {"Br 4p": 60, "C 2p": 18, "N 2p": 8, "Hg 5d": 5, "O 2p": 4, "H 1s": 1, "the rest": 4}, "shares_within_0.3_eV_of_the_conduction_band_bottom_percent": {"C 2p": 67, "O 2p": 11, "N 2p": 7, "Br 4p": 3, "the rest": 12}, "shares_of_the_highest_filled_state_percent": {"Br 4p": 50, "N 2p": 17, "C 2p": 13, "Hg 5d": 8, "O 2p": 3, "H 1s": 2, "the rest": 6}, "shares_of_the_lowest_empty_state_percent": {"C 2p": 53, "O 2p": 9, "Br 4p": 8, "N 2p": 5, "H 1s": 1, "the rest": 23}}, "ground_state": {"method": "r²SCAN+rVV10", "program": "our DFT code", "energy_above_hull_meV_per_atom": 248, "magnetic_order": "none"}, "run_times": {"this_property": ["Our DFT code, r²SCAN+rVV10 single point with density of states (70 atoms, 108 k-points, 576-point k-mesh for the density of states): 4.7 min on 16 vCPUs (AMD EPYC)."]}}